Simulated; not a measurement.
{"material": "amorphous In₆₅Sn₃₅ oxide", "nominal_atomic_percent": {"In": 24.3, "O": 62.62, "Sn": 13.08}, "how_its_cells_were_made": "The learned potential PET-MAD-S 1.6 cooled 6 melts of about 99 atoms (starting temperature 3600 to 4200 K) at 80 to 92 K/ps, with its pressure corrected to DFT's, to 45% of their starting temperature, and then to 300 K in a few ps. VASP, in r²SCAN+rVV10 without spin, then relaxed each glass's atoms and volume at 0 K. Springs kept the hot anions from pairing. So fast a quench leaves more disorder than a real glass has, and the composition may really crystallise or unmix.", "cell": "Number 4 of 6. One cell's values scatter about the glass's.", "atoms_in_the_cell": {"In": 24, "O": 62, "Sn": 13}, "structure": {"method": "A learned potential's quench, last relaxed in r²SCAN+rVV10 by our DFT code.", "cubic_cell_side_angstrom": 10.936, "positions_angstrom": {"In": [[4.31, 7.85, 8.42], [1.29, 2.0, 9.9], [1.91, 2.31, 6.69], [9.56, 8.76, 5.41], [8.59, 6.21, 2.79], [0.28, 4.66, 0.5], [7.29, 0.58, 10.3], [4.26, 0.0, 7.42], [4.17, 10.65, 0.04], [1.42, 10.19, 8.2], [7.35, 3.18, 5.21], [5.77, 7.96, 5.41], [10.24, 4.43, 5.4], [4.66, 4.87, 6.17], [9.47, 3.61, 8.58], [9.71, 9.75, 2.55], [8.4, 3.25, 0.74], [5.29, 5.42, 2.84], [8.46, 8.58, 10.24], [4.3, 3.0, 0.55], [7.37, 10.11, 7.42], [1.69, 10.27, 5.15], [3.11, 6.69, 0.69], [5.95, 2.77, 8.7]], "O": [[7.59, 9.84, 2.7], [5.19, 7.0, 0.5], [7.8, 8.15, 6.33], [2.74, 9.55, 6.77], [8.49, 4.76, 4.34], [6.39, 6.06, 6.03], [10.64, 10.5, 4.3], [9.98, 8.78, 0.72], [9.06, 2.76, 6.58], [8.65, 1.81, 3.94], [4.83, 9.73, 1.76], [3.85, 7.08, 2.68], [6.2, 3.61, 6.89], [6.1, 0.77, 8.04], [6.63, 4.5, 1.26], [0.43, 2.65, 5.1], [8.71, 10.63, 5.99], [0.5, 0.11, 9.87], [6.23, 7.0, 8.87], [3.71, 4.54, 1.79], [9.05, 7.58, 8.58], [2.3, 3.76, 10.45], [7.83, 2.53, 9.67], [4.77, 9.36, 4.4], [7.92, 5.07, 9.15], [5.51, 9.19, 7.19], [9.4, 4.9, 1.45], [2.75, 1.3, 0.66], [5.13, 4.25, 9.92], [5.28, 1.43, 10.47], [0.32, 0.02, 1.66], [0.69, 3.27, 8.15], [9.58, 5.51, 7.11], [6.25, 1.2, 4.82], [3.87, 6.96, 6.49], [2.63, 1.14, 8.4], [7.76, 7.13, 0.7], [8.01, 1.28, 1.26], [0.79, 3.22, 2.1], [0.81, 8.47, 9.3], [0.35, 5.61, 9.55], [3.13, 6.45, 9.51], [0.71, 5.58, 4.39], [2.43, 8.85, 1.01], [0.29, 8.11, 6.45], [1.4, 5.91, 7.16], [0.57, 0.48, 6.62], [1.42, 5.93, 1.65], [2.75, 2.65, 3.54], [10.29, 3.0, 10.5], [3.64, 9.66, 9.29], [6.65, 9.57, 10.87], [3.23, 5.32, 4.59], [1.89, 8.37, 4.22], [8.54, 10.35, 9.1], [3.3, 3.85, 7.4], [5.43, 3.81, 4.29], [6.6, 7.07, 3.2], [2.65, 10.91, 3.38], [3.52, 1.25, 5.79], [9.55, 7.89, 3.54], [5.3, 1.64, 2.34]], "Sn": [[0.77, 9.52, 0.16], [3.42, 8.98, 3.0], [7.7, 6.4, 7.54], [7.09, 0.82, 2.99], [10.89, 6.99, 8.14], [2.03, 4.59, 3.1], [9.92, 1.19, 5.47], [1.62, 1.4, 2.34], [2.04, 6.81, 5.47], [2.16, 4.84, 8.74], [6.33, 8.39, 1.59], [4.49, 1.92, 4.17], [6.46, 5.71, 10.5]]}}, "density": {"method": "The volume that VASP's r²SCAN+rVV10 gave after the learned potential's quench.", "known_error": "It was 4% from the measured density (root mean square) in 45 oxide glasses and dense films.", "g_per_cm3": 6.72}, "thermal_conductivity": {"method": "Calculated by the harmonic theory of Allen and Feldman, in r²SCAN+rVV10 without spin, by our plane-wave PAW DFT code. That relaxed the cell's atoms again at its volume, to 0.003 eV/Å, and found its force constants by perturbation theory, at 500 eV and Γ. They were interpolated to 4×4×4 wavevectors, with the long-ranged forces of the Born charges. A mode's diffusivity sums its couplings to the others by the heat flux, and we gave that sum's delta function a Gaussian's standard deviation of 1 meV, which is four spacings of the lower half of the modes. The modes have Bose–Einstein statistics, and the structure is frozen at every temperature. Anharmonicity, the long free paths of sound waves, any electrons' heat and a film's interfaces are left out.", "known_error": "It usually reads low, and it failed its check on films. For about 55 bulk oxide glasses at room temperature, it gave a median 0.8 of the measured value, and 0.65 to 1.1 for eight in ten. About a quarter of those were measured as diffusivities, which we multiplied by our own heat capacities. For 19 oxide and nitride films the median was 0.8 too, but that range was 0.5 to 1.6, and it predicted the changes between one laboratory's films no better than assuming none. In–Zn and In–Ga–Zn oxides read 0.45 to 0.75, and no oxide of Hf or Zr could be checked. Other temperatures are nearly unchecked, and the cold values can be much lower still, as Si₃N₄'s was at 100 K.", "cautions": ["Some of these results are doubtful; see the notes after them."], "at_300_k_w_per_m_k": 0.774, "along_x_y_and_z_at_300_k_w_per_m_k": [0.751, 0.78, 0.792], "by_temperature_w_per_m_k": {"100 K": 0.435, "150 K": 0.569, "200 K": 0.663, "250 K": 0.729, "300 K": 0.774, "400 K": 0.83, "500 K": 0.86, "600 K": 0.877}, "notes_on_the_results": {"cautions": ["In this cell, the Bragg reflections are near or over our limit for a glass, so there may be some crystalline order."]}}, "dielectric_response": {"method": "Perturbation theory in r²SCAN+rVV10 by our DFT code, on a shifted 2×2×2 mesh, with the ions' part from the harmonic modes at Γ. One soft mode can dominate that part in a cell.", "known_error": "These weren't themselves checked against measurements. In 356 oxide cells both constants were a median 2% above those of a method in VASP, whose static constant erred by about 25% against measured oxides. That one was 1.6 to 1.8 times too high for five of nine films with much La or Zr, and only 0.4 to 0.6 of the four highest measured constants, those of Nb₂O₅, SrTa₂O₆, LaLuO₃ and a bismuth borate.", "electronic_dielectric_constant": 4.39, "static_dielectric_constant": 17.7, "mean_born_charges_e": {"In": 3.28, "O": -2.11, "Sn": 4.03}}, "run_times": ["r²SCAN+rVV10 relaxation, perturbation theory with a field and Allen–Feldman sums in our DFT code (99 atoms): 820 s on 16 vCPUs (AMD EPYC)."]}